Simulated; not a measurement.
{"formula": "Mn2AuGa", "space_group": "P4/mmm", "property": "magnetic ground state among collinear orders", "method": {"name": "r²SCAN", "program": "dft", "known_error": "On metals of V to Ni other than oxides and halides in our tests, it told rightly whether a magnet has a net moment or is an antiferromagnet in 82 of 96, made strong magnets' net moments 14% too large on average, and gave moments to 13 of 22 that have no magnetic order. Its competing phases and elements may have used any of our builds. Put on one zero, their energies agreed within 0.13 meV per atom in nine of ten, but about one magnetic run in fifty ended in another state."}, "notes": ["The moments are spins alone, and a site's is that within a sphere whose radius is about 0.4 of its atom's shortest bond.", "The values with spin–orbit coupling rest on a further run, with no atom moved and the spins started along c. All the others leave it out.", "Plain r²SCAN's moments in the antiferromagnetic metals that we tested were about right where the measured ones are large, but 1 to 2 μB too high where those are about 2 μB or less. Plain r²SCAN also gives moments, small or large, to many metals that have no magnetic order.", "r²SCAN's large moments on Mn made several metals' volumes over 5% too large in our tests."], "caution": "Some of these results are doubtful; see the notes after them.", "structure": {"cell": {"a": 4.081, "c": 3.719}, "sites": [["Mn", "2e", 0, 0.5, 0.5], ["Au", "1a", 0, 0, 0], ["Ga", "1c", 0.5, 0.5, 0]], "relaxed_in": "r²SCAN", "starting_structure": "a calculated one from the Alexandria database"}, "values": {"magnetic_order": "antiferromagnetic", "kind_of_order_is_decided_in_this_method": true, "net_moment_μB_per_formula_unit": 0.0, "site_moments_μB": {"Mn": [3.94, -3.94], "Ga": [0.13, -0.13, 0.0]}, "with_spin_orbit": {"sizes_of_spin_moments_μB": {"Mn": 3.94}}, "without_it_on_the_same_k_points": {"sizes_of_spin_moments_μB": {"Mn": 3.94}}, "list_of_orders": [{"order": "the ground state's order (spins opposed in half of the Mn–Mn pairs at 2.89 Å, none at 3.72 Å and half at 4.08 Å)", "energy_meV_per_magnetic_atom": -69}, {"order": "spins opposed in none of the Mn–Mn pairs at 2.89 Å, all at 3.72 Å and none at 4.08 Å", "energy_meV_per_magnetic_atom": -33}, {"order": "spins opposed in all of the Mn–Mn pairs at 2.89 Å, all at 3.72 Å and none at 4.08 Å", "energy_meV_per_magnetic_atom": -18.7}, {"order": "parallel spins", "energy_meV_per_magnetic_atom": 0}]}, "ground_state": {"method": "r²SCAN", "program": "dft", "energy_above_hull_meV_per_atom": 25}, "notes_on_the_results": {"notes": ["By their coarse meshes of k-points, the list's energies can be several meV off.", "Spins are opposed in half of the Mn–Mn pairs at 2.89 Å and in none at 3.72 Å.", "This is the lowest state found from 16 collinear starts. The list's distances and energies, per Mn, are from rougher runs with fewer k-points, on one structure close to the final one. With the two compared states relaxed and with the full k-points, this state lies 57 meV per Mn below parallel spins. The list leaves out further states, from +21 up."]}}